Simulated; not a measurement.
{"formula": "Ti2VIr", "space_group": "P4/mmm", "property": "magnetocrystalline anisotropy and orbital moments", "method": {"name": "r²SCAN with spin–orbit coupling, in the projected form, by second variation, summed by tetrahedra", "program": "dft", "known_error": "On 20 ferromagnetic metals in our tests, given their measured structures and orders, it had the measured easy direction for 16 and the anisotropy constant within a factor of two for 10, but another order can reverse its sign. r²SCAN has no unique form for spins that can tilt. On 60 random magnets with small cells, in the DFT code but with smearing, older PAW data and coarser k-meshes, the spin–orbit part in its multicollinear form, which we trust less, differed from the projected form's by a median of 21%, and had the other sign for 6. In the projected form, second variation came within 10% of self-consistent runs for 56 of the 58 of those that had both."}, "notes": ["With so heavy an element, second variation can be a third off a self-consistent result.", "The anisotropy is for 0 K, and includes the dipolar energy. We haven't tested the orbital moments against measurements.", "The remaining notes are on the crystal's structure and ground state.", "r²SCAN can give a metal moments that are too large, or that the real one lacks, and can choose the wrong order."], "structure": {"cell": {"a": 4.407, "c": 3.083}, "sites": [["Ti", "2e", 0, 0.5, 0.5], ["V", "1a", 0, 0, 0], ["Ir", "1c", 0.5, 0.5, 0]], "relaxed_in": "r²SCAN", "starting_structure": "a calculated one from the Alexandria database"}, "values": {"anisotropy_constant_MJ_per_m3": 0.66, "anisotropy_energy_meV_per_magnetic_atom": 0.25, "easy_axis": "c", "direction_is_clear_of_the_k_point_error": true, "orbital_moments_μB": {"spins along c": {"Ti": -0.007, "V": -0.002, "Ir": -0.007}, "spins along a": {"Ti": -0.002, "V": -0.01, "Ir": -0.003}}}, "ground_state": {"method": "r²SCAN", "program": "dft", "energy_above_hull_meV_per_atom": 37, "magnetic_order": "antiferromagnetic"}, "notes_on_the_results": {"notes": ["In the calculated order, spins are opposed in half of the V–V pairs at 3.08 Å and in none at 4.41 Å. The real crystal's pattern can be another.", "Spin–orbit coupling is added to the collinear state by second variation. In r²SCAN the spin moments within atomic spheres are Ti ±0.11 and 0.00; V ±1.60 μB.", "The easy axis is c. Spins at right angles to it, along a, cost 0.246 meV per magnetic atom more, so K = 0.66 MJ/m³, to within about 0.05 from the k-points and how they are summed.", "In meV per magnetic atom, the energy along a less that along c is made of +0.261 from spin–orbit coupling in second variation with smearing, −0.001 from removing the smearing and −0.014 from the dipolar fields between the atoms (without a sample's shape). Half the change in each element's spin–orbit energy is Ti −0.020, V +0.006, Ir +0.252. That splits what two elements cause together equally between them, and would add up to the first part if second order were exact.", "Orbital moments are means over a site's atoms, projected on orthogonalised (Löwdin) atomic orbitals, in second variation, and positive where parallel to the atom's spin.", "The dipolar part is summed over the spin density of the run without spin–orbit coupling. It leaves out each atom's field on itself, taking an atom to be all the points that lie nearest to it.", "In its projected form, r²SCAN sees the spin density only along the direction that is being tested, so a tilt of the spins away from that direction has no exchange field.", "The finest k-mesh has 3,888 points. The directions' energies are summed on it by tetrahedra, which have no smearing but converge more slowly with the k-mesh. The density, the spin and orbital moments and the elements' shares have a Gaussian smearing of 0.1 eV. The PAW data and the cutoff, of 627 eV, are the defaults of the DFT code.", "The remaining notes are on the crystal's structure and ground state.", "The crystal lies 37 meV per atom above another structure of this formula, one from the Materials Project in space group Fm-3m."]}, "run_times": {"this_property": ["r²SCAN single point (16 atoms, 144 k-points, spin-polarised): 40 s on 8 vCPUs (Intel Xeon).", "NumPy and SciPy, dipolar sum over the spin density: 10 s on 8 vCPUs (Intel Xeon).", "r²SCAN single point with force-theorem magnetic anisotropy, continued from the converged state, 2 runs (16 atoms, 144 k-points, spin-polarised): 4.5 min (1,152-point k-mesh for the non-self-consistent bands) and 11 min (3,888-point k-mesh for the non-self-consistent bands) on 8 vCPUs (Intel Xeon).", "Together these used 2.1 vCPU-hours."]}}